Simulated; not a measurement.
{"formula": "ZnMo2O4", "space_group": "P1", "property": "magnetic ground state among collinear orders", "method": {"name": "r²SCAN+U (U = 2.7 eV on Mo)", "program": "dft", "known_error": "On oxides and halides with a U in our tests, it told rightly whether a magnet has a net moment or is an antiferromagnet in 158 of 184, missed measured ordered moments by 0.3 μB on average, and gave an order to 10 of 11 that really have none. Its competing phases and elements may have used any of our builds. Put on one zero, their energies agreed within 0.13 meV per atom in nine of ten, but about one magnetic run in fifty ended in another state."}, "notes": ["The moments are spins alone, and a site's is that within a sphere whose radius is about 0.4 of its atom's shortest bond. That holds only a third to three quarters of a 4d or 5d ion's spin.", "A label such as Mo1 counts that element's sites, in the structure's order.", "The gap in r²SCAN+U may be too narrow, but a U on Mo or W can also open a gap in a crystal that is really a metal."], "caution": "Some of these results are doubtful; see the notes after them.", "structure": {"cell": {"a": 6.045, "b": 6.166, "c": 15.394, "alpha": 94.74, "beta": 89.87, "gamma": 119.25}, "sites": [["Zn", "1a", 0, 0, 0], ["Zn", "1a", 0.1739, -0.0045, 0.3881], ["Zn", "1a", 0.3717, 0.6583, 0.7153], ["Zn", "1a", 0.75, 0.2853, 0.0494], ["Zn", "1a", 0.8198, 0.3004, 0.3034], ["Zn", "1a", 0.8286, 0.3662, 0.6682], ["Mo", "1a", 0.1633, 0.5059, 0.5127], ["Mo", "1a", 0.2303, 0.0695, 0.6641], ["Mo", "1a", 0.305, 0.2778, 0.1765], ["Mo", "1a", 0.2977, 0.7886, 0.1811], ["Mo", "1a", 0.4886, 0.6436, 0.3449], ["Mo", "1a", 0.3278, 0.1662, 0.848], ["Mo", "1a", 0.3082, 0.7005, 0.9967], ["Mo", "1a", 0.6886, 0.5276, 0.5135], ["Mo", "1a", 0.6856, 0.007, 0.5108], ["Mo", "1a", 0.8039, 0.7774, 0.1755], ["Mo", "1a", 0.8181, 0.1454, 0.8446], ["Mo", "1a", 0.8024, 0.6419, 0.8426], ["O", "1a", 0.1649, 0.4767, 0.2573], ["O", "1a", 0.1443, 0.3222, 0.933], ["O", "1a", 0.3371, 0.8155, 0.4336], ["O", "1a", 0.141, 0.8507, 0.9194], ["O", "1a", 0.351, 0.3531, 0.4302], ["O", "1a", 0.4245, 0.0545, 0.0858], ["O", "1a", 0.4501, 0.5917, 0.1027], ["O", "1a", 0.5051, 0.6979, 0.5893], ["O", "1a", 0.5439, 0.2123, 0.5848], ["O", "1a", 0.6361, 0.9387, 0.2614], ["O", "1a", 0.6494, 0.4726, 0.2562], ["O", "1a", 0.4665, 0.4263, 0.7515], ["O", "1a", 0.4747, -0.0034, 0.755], ["O", "1a", 0.8254, 0.8136, 0.4274], ["O", "1a", 0.8223, 0.3175, 0.4322], ["O", "1a", 0.6735, 0.3379, 0.9238], ["O", "1a", 0.6535, 0.8375, 0.9272], ["O", "1a", 0.9452, 0.1048, 0.1104], ["O", "1a", 1.0226, 0.6933, 0.601], ["O", "1a", 0.9896, 0.6222, 0.0862], ["O", "1a", 1.019, 0.2065, 0.5971], ["O", "1a", 0.9932, 0.4712, 0.7776], ["O", "1a", 0.9798, 0.9579, 0.7693], ["O", "1a", 1.1424, 0.9769, 0.2577]], "relaxed_in": "r²SCAN+U (U = 2.7 eV on Mo)", "starting_structure": "a calculated one from the Materials Project"}, "values": {"magnetic_order": "antiferromagnetic", "kind_of_order_is_decided_in_this_method": true, "net_moment_μB_per_formula_unit": 0.0, "site_moments_μB": {"Mo1": [1.66, -1.66], "Mo2": [1.71, -1.71], "Mo3": [1.7, -1.7], "Mo4": [1.64, -1.64], "Mo5": [1.74, -1.74], "Mo6": [1.65, -1.65], "Mo7": [1.72, -1.72], "Mo8": [1.67, -1.67], "Mo9": [1.67, -1.67], "Mo10": [1.7, -1.7], "Mo11": [1.68, -1.68], "Mo12": [1.67, -1.67], "O18": [0.05, -0.05], "O22": [0.04, -0.04]}, "list_of_orders": [{"order": "the ground state's order (spins opposed in all of the Mo12–Mo6 pairs at 2.91 Å, all of the Mo1–Mo8 pairs at 2.92 Å, all of the Mo2–Mo6 pairs at 2.95 Å, all of the Mo3–Mo5 pairs at 3.12 Å, all of the Mo12–Mo7 pairs at 3.72 Å, all at 3.93 Å, all of the Mo3–Mo7 pairs at 3.95 Å and all of the Mo12–Mo2 pairs at 3.95 Å)", "energy_meV_per_magnetic_atom": -303}, {"order": "spins opposed in all of the Mo12–Mo6 pairs at 2.91 Å, all of the Mo1–Mo8 pairs at 2.92 Å, all of the Mo2–Mo6 pairs at 2.95 Å, all of the Mo3–Mo5 pairs at 3.12 Å, none of the Mo12–Mo7 pairs at 3.72 Å, none at 3.93 Å, all of the Mo3–Mo7 pairs at 3.95 Å and all of the Mo12–Mo2 pairs at 3.95 Å", "energy_meV_per_magnetic_atom": -302}, {"order": "spins opposed in all of the Mo12–Mo6 pairs at 2.91 Å, all of the Mo1–Mo8 pairs at 2.92 Å, all of the Mo2–Mo6 pairs at 2.95 Å, none of the Mo3–Mo5 pairs at 3.12 Å, none of the Mo12–Mo7 pairs at 3.72 Å, none at 3.93 Å, all of the Mo3–Mo7 pairs at 3.95 Å and all of the Mo12–Mo2 pairs at 3.95 Å", "energy_meV_per_magnetic_atom": -294}, {"order": "spins opposed in all of the Mo12–Mo6 pairs at 2.91 Å, all of the Mo1–Mo8 pairs at 2.92 Å, none of the Mo2–Mo6 pairs at 2.95 Å, all of the Mo3–Mo5 pairs at 3.12 Å, all of the Mo12–Mo7 pairs at 3.72 Å, all at 3.93 Å, none of the Mo3–Mo7 pairs at 3.95 Å and none of the Mo12–Mo2 pairs at 3.95 Å", "energy_meV_per_magnetic_atom": -293}, {"order": "parallel spins", "energy_meV_per_magnetic_atom": 0}]}, "ground_state": {"method": "r²SCAN+U", "program": "dft", "energy_above_hull_meV_per_atom": 75}, "notes_on_the_results": {"notes": ["By their coarse meshes of k-points, the list's energies can be several meV off.", "The crystal's relaxation moved far from the starting structure.", "The crystal lies 75 meV per atom above another structure of this formula, one from the Materials Project in space group Fd-3m.", "Spins are opposed in all of the Mo2–Mo6 pairs at 2.85 Å and in all of the Mo4–Mo7 pairs at 2.85 Å. The pairs that O bridges at over 140° are Mo–O–Mo at 4.27 to 4.33 Å (147 to 149°), all parallel.", "This is the lowest state found from 84 collinear starts. The list's distances and energies, per Mo, are from rougher runs with fewer k-points, on one structure close to the final one. With the two compared states relaxed and with the full k-points, this state lies 233 meV per Mo below parallel spins. The list leaves out further states, from −234 up.", "A U works against bonds between atoms of Mo or W, and favours moments in their place. In our tests the U stretched the Mo–Mo pairs of four halides 0.6 to 0.7 Å beyond their measured lengths, which r²SCAN alone missed by 0.2 to 0.3. It stretched two other crystals' by 0.2, and left several as they were. In this crystal, atoms of Mo or W have moments, and their polyhedra share edges or faces. Not all such neighbours really bond. But if these do, their moments, their couplings and the gap may be false, and a form with shorter bonds may be more stable. An oxide may also seem much more stable than it is: of 36 with such moments, the U lowered the energy above the hull in 28, and by over 100 meV per atom in 11."]}}